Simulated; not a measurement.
{"formula": "NaCrHf2F11", "space_group": "P-1", "property": "magnetic ground state among collinear orders", "method": {"name": "r²SCAN+U (U = 1 eV on Cr)", "program": "dft", "known_error": "On oxides and halides with a U in our tests, it told rightly whether a magnet has a net moment or is an antiferromagnet in 158 of 184, missed measured ordered moments by 0.3 μB on average, and gave an order to 10 of 11 that really have none. Its competing phases and elements may have used any of our builds. Put on one zero, their energies agreed within 0.13 meV per atom in nine of ten, but about one magnetic run in fifty ended in another state."}, "notes": ["The moments are spins alone, and a site's is that within a sphere whose radius is about 0.4 of its atom's shortest bond.", "The values with spin–orbit coupling rest on a further run, with no atom moved and the spins started along c. All the others leave it out.", "In our tests on five chlorides and bromides, the gap in r²SCAN with a U was up to 1.5 eV too narrow. We have tested no fluoride, whose gap may be several eV too narrow."], "caution": "Some of these results are doubtful; see the notes after them.", "values": {"magnetic_order": "ferromagnetic", "kind_of_order_is_decided_in_this_method": false, "net_moment_μB_per_formula_unit": 4.0, "magnetisation_T": 0.22, "site_moments_μB": {"Cr": 3.13}, "with_spin_orbit": {"sizes_of_spin_moments_μB": {"Cr": 3.13}, "net_spin_moment_μB_per_formula_unit": 4.0}, "without_it_on_the_same_k_points": {"sizes_of_spin_moments_μB": {"Cr": 3.13}, "net_spin_moment_μB_per_formula_unit": 4.0}, "list_of_orders": [{"order": "spins opposed in all of the Cr–Cr pairs at 5.52 Å, all at 5.83 Å and all at 7.69 Å", "energy_meV_per_magnetic_atom": -0.1}, {"order": "spins opposed in all of the Cr–Cr pairs at 5.52 Å, all at 5.83 Å and none at 7.69 Å", "energy_meV_per_magnetic_atom": -0.1}, {"order": "parallel spins", "energy_meV_per_magnetic_atom": 0}, {"order": "spins opposed in none of the Cr–Cr pairs at 5.52 Å, none at 5.83 Å and all at 7.69 Å", "energy_meV_per_magnetic_atom": 0.0}]}, "structure": {"cell": {"a": 5.518, "b": 5.833, "c": 7.686, "alpha": 111.09, "beta": 96.37, "gamma": 106.02}, "sites": [["Na", "1a", 0, 0, 0], ["Cr", "1g", 0, 0.5, 0.5], ["Hf", "2i", 0.4883, 0.2666, 0.7664], ["F", "1f", 0.5, 0, 0.5], ["F", "2i", 0.2047, 0.9375, 0.7237], ["F", "2i", 0.2561, 0.5163, 0.3396], ["F", "2i", 0.2151, 0.3785, 0.6533], ["F", "2i", 0.2361, 0.8123, 0.1118], ["F", "2i", 0.3532, 0.3378, 0.0238]], "relaxed_in": "r²SCAN+U (U = 1 eV on Cr)", "starting_structure": "a guess, made by putting other elements into another crystal's structure, and relaxing or resizing it with learned potentials"}, "ground_state": {"method": "r²SCAN+U", "program": "dft", "energy_above_hull_meV_per_atom": 5}, "notes_on_the_results": {"notes": ["By their coarse meshes of k-points, the list's energies can be several meV off.", "The lowest orders that were compared lie within 1 meV per magnetic atom of each other, so in this method the crystal would order only below about 10 K, if at all, unless other pairs of spins couple more strongly.", "The lowest calculated mixture of competing phases rests on the fitted energy of Cr, with which that metal's compounds are usually off by 0.1 eV for each of its atoms, and seldom by over 0.3. Alloys and other metal-rich compounds of Cr are left out in r²SCAN+U, and one of them might lower the mixture.", "The magnetic order is undecided, since the lowest states are too close to rank with confidence. One of them has opposed spins and no net moment, and the values are for another.", "No state is clearly lower than this one, of those found from eight collinear starts. The list's distances and energies, per Cr, are from rougher runs with fewer k-points, on the structure relaxed from parallel spins. With the full k-points, and relaxed only where that promised a gain, the best other state lies 0.1 meV per Cr lower. That is so slight that parallel spins are shown by convention. In the rougher runs, an opposed order at +0.3 meV per Cr has a gap in r²SCAN+U that is 0.07 eV wider than parallel spins'. The list leaves out further states, from +0.3 up.", "The electrons with a U may settle in several states, and this is the lowest that a search found in this cell."]}}